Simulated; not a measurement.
{"formula": "BaFe2GeN2", "space_group": "P2_1/m", "property": "Bader charges", "method": {"name": "r²SCAN, with Bader's analysis of the density", "program": "our DFT code", "known_error": "In our tests on over 100 crystals, our DFT code's and VASP's mean charges of an element differed by 0.01 e in the median, and by about 0.3 e at most, in perchlorates, where our DFT code's match a calculation with all the electrons."}, "notes": ["A Bader charge is not an oxidation state: in a salt it's usually smaller, and in an alloy it also counts how the atoms share the space.", "Our own script averages the atoms' charges, and gives any maximum of the density on a bond between two like atoms of a non-metal or metalloid to those atoms.", "Electrons between the atoms, as in an electride, count as an atom's unless the density has a maximum there.", "The remaining notes are on the crystal's structure and ground state.", "r²SCAN can give a metal moments that are too large, or that the real one lacks, and can choose the wrong order."], "caution": "The crystal's structure or ground state is in some doubt; see the notes after the results.", "values": {"mean_charges_e": {"Ba": 1.5, "Fe": 0.65, "Ge": -0.39, "N": -1.2}, "mean_basin_volumes_Å3": {"Ba": 27.0, "Fe": 11.5, "Ge": 27.3, "N": 16.8}}, "structure": {"cell": {"a": 6.486, "b": 4.974, "c": 7.391, "beta": 111.7}, "sites": [["Ba", "2e", 0.1814, 0.25, 0.3477], ["Fe", "4f", 0.3622, 0.5003, 0.8083], ["Ge", "2e", 0.701, 0.25, 0.9384], ["N", "2e", 0.1647, 0.25, 0.7213], ["N", "2e", 0.6131, 0.25, 0.3465]], "relaxed_in": "r²SCAN", "starting_structure": "a calculated one from the Alexandria database"}, "ground_state": {"method": "r²SCAN", "program": "our DFT code", "energy_above_hull_meV_per_atom": 135, "magnetic_order": "antiferromagnetic"}, "notes_on_the_results": {"notes": ["The remaining notes are on the crystal's structure and ground state.", "Without a U, r²SCAN may turn an insulating nitride with moments into a metal: in our tests HSE06 opened a gap of over 0.3 eV in 12 of 40 such metals."]}, "run_times": {"this_property": ["Our DFT code, r²SCAN single point with Bader charges (24 atoms, 210 k-points, spin-polarised): 85 s on 16 vCPUs (AMD EPYC)."]}}